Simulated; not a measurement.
{"formula": "Sr2Cu3AgGa4", "space_group": "P-4m2", "property": "plasma frequency and Fermi velocity", "method": {"name": "r²SCAN", "program": "The DFT code and BoltzTraP2 26.3.1", "known_error": "In our tests on 28 metals, its plasma frequencies missed the measured ones by 13% in the median and were mostly too high, most of all in the magnets Fe and FeSn, at 1.7 and 2.6 times the measured."}, "notes": ["BoltzTraP2 interpolated the bands from 1672 irreducible k-points. The sums over the Fermi surface are at 300 K, without spin–orbit coupling. The plasma frequency is Drude's, unscreened. All electrons are taken to have one mean free path λ, which isn't calculated. Correlations that make electrons heavier are left out."], "structure": {"cell": {"a": 4.318, "c": 10.425}, "sites": [["Sr", "2g", 0, 0.5, 0.2544], ["Cu", "1a", 0, 0, 0], ["Cu", "2g", 0, 0.5, 0.6242], ["Ag", "1b", 0.5, 0.5, 0], ["Ga", "1c", 0.5, 0.5, 0.5], ["Ga", "1d", 0, 0, 0.5], ["Ga", "2g", 0, 0.5, 0.8661]], "relaxed_in": "r²SCAN", "starting_structure": "a calculated one from the Alexandria database"}, "values": {"plasma_frequency_eV": 5.47, "rms_fermi_velocity_1e5_m_per_s": 6.96, "resistivity_times_mean_free_path_1e-16_ohm_m2": 11.9, "lowest_plasma_frequency_eV": 4.18, "highest_plasma_frequency_eV": 6.02, "resistivity_times_mean_free_path_along_best_axis_1e-16_ohm_m2": 9.55, "resistivity_times_mean_free_path_along_worst_axis_1e-16_ohm_m2": 24.0}, "ground_state": {"method": "r²SCAN", "program": "dft", "energy_above_hull_meV_per_atom": 70, "magnetic_order": "none"}, "notes_on_the_results": {"notes": ["The plasma frequency is 6.02 eV in the ab plane and 4.18 along c, with a root mean square of 5.47. On their own k-mesh, these sums have 0.46 states per eV and atom at the Fermi level.", "The resistivity times λ is 9.55 × 10⁻¹⁶ Ω m² in the ab plane and 24.0 along c, with a harmonic mean of 11.9."]}, "run_times": {"this_property": ["r²SCAN single point with band energies (10 atoms, 256 k-points, bands at 50 k-points): 28 s on 4 vCPUs (AMD EPYC).", "r²SCAN single point with band energies, 9 runs (10 atoms, 256 k-points): from 16 s (bands at 115 k-points) to 66 s (bands at 320 k-points) on 16 vCPUs, summing to 4.9 min.", "BoltzTraP2, band interpolation and Boltzmann transport, 5 runs (10 atoms, 8 bands): from 6 s (50 irreducible k-points) to 28 s (1,672 irreducible k-points) on 4 vCPUs (AMD EPYC), summing to 68 s.", "Together these used 85 vCPU-minutes."]}}